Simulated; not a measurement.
{"formula": "YTi2Sn", "space_group": "Cmcm", "property": "magnetic moments under pressure", "method": {"name": "r²SCAN, from cells of slightly less and more volume with the shape and atoms relaxed, at 0 K", "program": "dft", "known_error": "In our tests of r²SCAN on three strongly magnetic metals, the net moment's fall with pressure was within 12% of the measured one in two of them, but three times too small in YFe₂, and in 29 crystals whose d ln m/d ln V was 1 or more, another meta-GGA found no magnetic order in half, and typically differed by a factor of two in the rest."}, "notes": ["The values leave out spin–orbit coupling."], "caution": "The crystal's structure or ground state is in some doubt; see the notes after the results.", "values": {"log_moment_slope_with_log_volume": 1.74, "hydrostatic_bulk_modulus_GPa": 86.6}, "structure": {"cell": {"a": 4.208, "b": 20.285, "c": 4.209}, "sites": [["Y", "4c", 0, 0.1894, 0.25], ["Ti", "4c", 0, 0.5466, 0.25], ["Ti", "4c", 0, 0.9535, 0.25], ["Sn", "4c", 0, 0.3502, 0.25]], "relaxed_in": "r²SCAN", "starting_structure": "a guess, made by putting other elements into another crystal's structure, and relaxing or resizing it with learned potentials"}, "ground_state": {"method": "r²SCAN", "program": "dft", "energy_above_hull_meV_per_atom": 1, "magnetic_order": "ferromagnetic", "kind_of_order_is_decided_in_this_method": false}, "notes_on_the_results": {"notes": ["With 2% less and more volume (steps of 0.02 in ln V), and the shape and atoms relaxed, in the same magnetic order, the pressure changes by +1.80 and −1.66 GPa, which is a bulk modulus of 86.6 GPa. Each 1% of volume changes a by 0.35%, b by 0.29% and c by 0.36%.", "The integral of the spin density's size, which is 0.14 μB per atom, changes by −2.81% when squeezed and by +4.16% when stretched, so d ln m/d ln V is 1.74. The net moment changes by −0.001 and +0.002 μB per formula unit.", "The remaining notes are on the crystal's structure and ground state.", "The magnetic order is undecided, since a rougher run with opposed spins, which are slight within the atomic spheres, ended near or below parallel spins and wasn't followed up. DFT often gives a metal weak moments that the real one lacks, so this one's may not be real."]}, "run_times": {"this_property": ["r²SCAN relaxation in a fixed cell, 8 runs (8 atoms, 560 k-points, spin-polarised): from 23 s (1 step) to 1.7 min (4 steps) on 16 vCPUs (Intel Xeon), summing to 6.6 min."]}}